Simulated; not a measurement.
{"formula": "SrLa7Mn8O24", "space_group": "Pm-3m", "property": "relaxed structure and formation energy", "method": {"name": "r²SCAN+U (U = 1.7 eV on Mn)", "program": "dft", "known_error": "On oxides and halides with a U in our tests, it missed measured formation enthalpies by 0.03 eV per atom and volumes by 1% on average. Its competing phases and elements may have used any of our builds. Put on one zero, their energies agreed within 0.13 meV per atom in nine of ten, but about one magnetic run in fifty ended in another state."}, "notes": ["A learned potential took the relaxation's first steps, and DFT finished it. No distortion of lower symmetry was looked for, except any that an order of spins or orbitals brings, so the crystal may be unstable against one.", "The hull is built from a list of measured and predicted phases of these elements, in the same method. Most of those were relaxed by a learned potential and then loosely by DFT, which in a few left the potential's cell as it was.", "The energies of the metals with a U, and of O₂, F₂ and Cl₂, each have a shift that is fitted to measured formation enthalpies.", "The states at the Fermi level are averaged over about 0.1 eV.", "A label such as La1 counts that element's sites, in the structure's order.", "The formation energy is relative to fcc Sr (ferromagnetic in r²SCAN, unlike the real metal; the moments lower that metal by about 8 meV per Sr atom), double hcp La, Mn's fitted energy and O₂'s fitted energy.", "Our list of phases has no other structure of this formula, so none was compared.", "r²SCAN+U can choose the wrong magnetic order, or give one to a crystal that really has none."], "caution": "Some of these results are doubtful; see the notes after them.", "values": {"formation_energy_eV_per_atom": -2.937, "energy_above_hull_meV_per_atom": 27, "band_gap_eV": 0.0, "states_at_fermi_level_per_eV_per_atom": 0.07, "unenhanced_sommerfeld_coefficient_mJ_per_K2_per_mol_of_atoms": 0.17, "density_g_per_cm3": 6.61, "volume_Å3_per_atom": 11.83, "magnetic_order": "ferromagnetic", "kind_of_order_is_decided_in_this_method": false, "net_moment_μB_per_formula_unit": 31.0, "dimensions_of_bonding": 3, "is_polar": false, "nearest_neighbours_Å": {"Mn–O": 1.95, "La–O": 2.7, "Sr–O": 2.81}, "neighbours": {"Sr": "12 O at 2.81 Å [SrO₁₂ cuboctahedron]", "La1, La2 and La3": "12 O at 2.70 to 2.77 Å [LaO₁₂ cuboctahedron]", "Mn": "6 O at 1.95 Å [MnO₆ octahedron]", "O1": "2 Mn at 1.95 Å (177° apart), 3 La (1 at 2.70 and 2 at 2.76 Å) and 1 Sr at 2.81 Å", "O2": "2 Mn at 1.95 Å (179° apart) and 4 La (1 at 2.74, 2 at 2.75 and 1 at 2.77 Å)"}, "shortest_distances_of_other_pairs_Å": {"Sr–Mn": 3.37, "La–Mn": 3.37, "Mn–Mn": 3.89, "Sr–La": 3.9, "La–La": 3.9}, "lowest_mixture_of_other_formulas": [{"formula": "LaMnO3", "space_group": "Pnma", "share_of_atoms": 0.5, "formation_energy_eV_per_atom": -3.01, "structure_is_from": "the Materials Project"}, {"formula": "SrLa3Mn4O12", "space_group": "R-3c", "share_of_atoms": 0.5, "formation_energy_eV_per_atom": -2.919, "structure_is_from": "the Materials Project"}], "energy_above_that_mixture_meV_per_atom": 27, "lower_form_from_the_search_of_magnetic_orders": {"space_group": "P4/mmm", "cell": {"a": 7.835, "c": 7.754}, "sites": [["Sr", "1a", 0, 0, 0], ["La", "1b", 0, 0, 0.5], ["La", "1c", 0.5, 0.5, 0], ["La", "1d", 0.5, 0.5, 0.5], ["La", "2e", 0, 0.5, 0.5], ["La", "2f", 0, 0.5, 0], ["Mn", "8r", 0.2496, 0.2496, 0.2499], ["O", "4j", 0.2779, 0.2779, 0], ["O", "4k", 0.2236, 0.2236, 0.5], ["O", "8s", 0.2584, 0, 0.2274], ["O", "8t", 0.2505, 0.5, 0.2789]]}}, "structure": {"cell": {"a": 7.792}, "sites": [["Sr", "1a", 0, 0, 0], ["La", "1b", 0.5, 0.5, 0.5], ["La", "3c", 0, 0.5, 0.5], ["La", "3d", 0.5, 0, 0], ["Mn", "8g", 0.2499, 0.2499, 0.2499], ["O", "12i", 0, 0.2552, 0.2552], ["O", "12j", 0.5, 0.2512, 0.2512]], "relaxed_in": "r²SCAN+U (U = 1.7 eV on Mn)", "before_relaxation": {"source": "a calculated one from the Open Quantum Materials Database", "space_group": "Pm-3m", "cell": {"a": 7.796}, "sites": [["Sr", "1a", 0, 0, 0], ["La", "1b", 0.5, 0.5, 0.5], ["La", "3c", 0, 0.5, 0.5], ["La", "3d", 0.5, 0, 0], ["Mn", "8g", 0.25, 0.25, 0.25], ["O", "12i", 0, 0.2555, 0.2555], ["O", "12j", 0.5, 0.2514, 0.2514]]}}, "notes_on_the_results": {"notes": ["Through its 12 O, Sr shares faces with 6 La and 8 Mn, and corners with 12 La. Through its 12 O, La1 shares faces with 6 La and 8 Mn, and corners with 12 La. Through its 12 O, La2 shares faces with 6 La and 8 Mn, and corners with 4 Sr and 8 La. Through its 12 O, La3 shares faces with 2 Sr, 4 La and 8 Mn, and corners with 12 La. Through its 6 O, Mn shares faces with 1 Sr and 7 La, and corners with 6 Mn (Mn–O–Mn 177 to 179°).", "The search of magnetic orders also led to another form, with space group P4/mmm and 11.90 Å³ per atom, which is 9 meV per atom lower, and which the energy above the hull doesn't count. That form is ferromagnetic, with moments of up to 3.38 μB within atomic spheres.", "Neighbours in that form: Sr has 12 O (8 at 2.68 and 4 at 3.08 Å) [SrO₁₂ cuboctahedron]. La1 and La2 have 12 O (4 at 2.46 to 2.48 and 8 at 2.92 to 2.93 Å) [LaO₁₂ cuboctahedron]. La3 has 12 O (8 at 2.60 and 4 at 3.06 Å) [LaO₁₂ cuboctahedron]. La4 and La5 have 12 O at 2.59 to 2.92 Å [LaO₁₂ cuboctahedron]. Mn has 6 O (4 at 1.96 and 2 at 1.97 Å) [MnO₆ octahedron]. O1 has 2 Mn at 1.96 Å (162° apart), 3 La (1 at 2.46 and 2 at 2.79 Å) and 1 Sr at 3.08 Å. O2 has 2 Mn at 1.96 Å (163° apart) and 4 La (1 at 2.48, 2 at 2.79 and 1 at 3.06 Å). O3 has 2 Mn at 1.96 Å (169° apart), 3 La (1 at 2.59, 1 at 2.84 and 1 at 2.93 Å) and 1 Sr at 2.68 Å. O4 has 2 Mn at 1.97 Å (167° apart) and 4 La (1 at 2.60, 1 at 2.61 and 2 at 2.92 Å). The shortest Sr–Mn distance is 3.38 Å, La–Mn 3.38 Å, Mn–Mn 3.88 Å, Sr–La 3.88 Å and La–La 3.88 Å.", "The other values and the later notes are of the crystal, and not of that form.", "The magnetic order is undecided, since the lowest states are too close to rank with confidence.", "The Mn ions lie on a symmetry axis and, by a rough count from the net moment, may have their d level partly filled, and no run started from a Jahn–Teller distortion that alternates from ion to ion. So r²SCAN+U could have missed a gap that needs such a distortion, or an order of the orbitals or charges.", "Occupations of the d shells' natural orbitals, out of 1 for each spin, with U = 1.7 eV on Mn: Mn, majority 0.99 × 3, 0.72 × 2 and minority 0.20 × 2, 0.08 × 3.", "The electrons with a U may settle in several states, and this is the lowest that a search found in this cell.", "The crystal comes out as a metal with its U, which suits insulators: a U favours moments, and an order of charges or orbitals that would open a gap can be missed."]}, "run_times": {"relaxation_and_ground_state": ["The learned potential PET-OMat, first guess at the structure, which DFT may not use (40 atoms): 8 s on 4 vCPUs (AMD EPYC).", "r²SCAN+U single point, 12 runs (40 atoms, 3×3×3 k-mesh, spin-polarised): from 9 s (light settings) to 67 s on 4 vCPUs (AMD EPYC), summing to 5.7 min.", "r²SCAN+U single point, 32 runs (spin-polarised): from 8 s (40 atoms, 54 k-points, light settings) to 53 s (40 atoms, 200 k-points) on 16 vCPUs (AMD EPYC), summing to 12 min.", "r²SCAN+U search for the lowest filling of the orbitals, 2 runs (spin-polarised, light settings): 4.0 min (40 atoms, 2×2×2 k-mesh) and 6.2 min (80 atoms, 4 k-points) on 16 vCPUs (AMD EPYC).", "r²SCAN+U search for the lowest filling of the orbitals (40 atoms, 2×2×2 k-mesh, spin-polarised, light settings): 20 s on 4 vCPUs (AMD EPYC).", "r²SCAN+U relaxation, 7 runs (spin-polarised): from 17 s (40 atoms, 5×5×5 k-mesh, 4 steps) to 1.9 min (80 atoms, 75 k-points, 8 steps) on 16 vCPUs (AMD EPYC), summing to 7.5 min.", "r²SCAN+U single point with band energies, 2 runs (40 atoms, 256 k-points, spin-polarised): 15 s (bands at 2 k-points) and 27 s (bands at 36 k-points) on 16 vCPUs (AMD EPYC).", "Together these used 8.5 vCPU-hours."]}}